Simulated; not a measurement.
{"formula": "Cs2CuNbSe4", "space_group": "Fddd", "property": "the gap in a hybrid whose exact exchange follows the crystal's screening at every distance", "method": {"name": "a range-separated dielectric-dependent hybrid, starting from the crystal as relaxed in r²SCAN+rVV10", "program": "dft", "run_in": "DD-RSH-CAM with spin–orbit coupling", "in_general": "DD-RSH-CAM (Chen et al., 2018, Phys. Rev. Materials 2, 073803) has full exact exchange at short range, and at long range a share 1/ε∞, by r²SCAN. Elements beyond Ni bring spin–orbit coupling, except beside some lanthanides. Zero-point motion is omitted. On 37 semiconductors without O or Cu, at measured cells, its mean error was 0.16 eV, and plain HSE06's 0.22. Many oxides' gaps are 0.5 to 1 eV too wide. The DFT code gives the permittivity, the screening and the levels. Our own scripts fit the range, and find the band edges, taking levels between the k-mesh's points from a like hybrid of shorter range.", "caveats": ["Where a band edge is made of d levels whose shell isn't full, DD-RSH-CAM's gap can be far too wide: by 1 to 3 eV in the monoxides from MnO to NiO (Liu et al., 2020, J. Phys.: Condens. Matter 32, 015502). In our tests it is 0.7 eV too wide in TiO₂, whose shell is empty, and in LiCoO₂, whose cobalt has no moment, it is 6.5 eV where HSE06 gives 4.2. In our tests DD-RSH-CAM gives Cu₂O its measured gap, but makes those of CuCl, CuBr and CuI 0.5 to 0.8 eV too wide."]}, "notes": ["Where a band edge is made of d levels whose shell isn't full, DD-RSH-CAM's gap can be far too wide: by 1 to 3 eV in the monoxides from MnO to NiO (Liu et al., 2020, J. Phys.: Condens. Matter 32, 015502). In our tests it is 0.7 eV too wide in TiO₂, whose shell is empty, and in LiCoO₂, whose cobalt has no moment, it is 6.5 eV where HSE06 gives 4.2. In our tests DD-RSH-CAM gives Cu₂O its measured gap, but makes those of CuCl, CuBr and CuI 0.5 to 0.8 eV too wide."], "values": {"band_gap_by_DD-RSH-CAM_in_eV": 3.37, "excess_of_the_least_direct_gap_over_the_band_gap_by_DD-RSH-CAM_in_eV": 0.26, "electronic_permittivity_by_r²SCAN": 4.59, "inverse_range_of_the_screening_in_Å⁻¹": 1.17}, "structure": {"origin_choice": 2, "cell": {"a": 5.773, "b": 14.454, "c": 25.259}, "sites": [["Cs", "16g", 0.125, 0.125, 0.4461], ["Cu", "8a", 0.125, 0.125, 0.125], ["Nb", "8b", 0.125, 0.125, 0.625], ["Se", "32h", 0.1219, 0.2796, 0.9295]], "relaxed_in": "r²SCAN+rVV10", "starting_structure": "a measured one from the Crystallography Open Database"}, "notes_on_the_results": {"notes": ["The DFT code calculated the crystal as relaxed in r²SCAN+rVV10, with no atom moved, and made its orbitals self-consistent in the dielectric-dependent hybrid DD-RSH-CAM. Here its share of exact exchange falls from 100% at short range to 21.8% at long range, and the rest is PBE's. The share is half way down when two electrons are 0.41 Å apart.", "The share at long range is the inverse of the electronic permittivity, which by perturbation theory in r²SCAN is 4.59, the mean of the principal values 3.95, 4.19 and 5.62.", "The inverse range, μ = 1.17 Å⁻¹, is fitted to the screening, as calculated at 1214 wavevectors in the random-phase approximation on r²SCAN's bands.", "Band gap in DD-RSH-CAM, with spin–orbit coupling: 3.37 eV, indirect, from a point near k = (0.53, 0.01, 0.86) to Γ. The least direct gap is 3.63 eV, at Γ. Without the coupling the band gap is 3.42 eV. The change that the coupling makes was found on a coarser k-mesh. Here k is in the reciprocal axes of the conventional cell."]}, "run_times": {"this_calculation": ["r²SCAN DFPT permittivity and Born charges with their ground state (16 atoms, 45 k-points, further k-points of its own for the field's response): 34 s on 16 vCPUs (AMD EPYC).", "RPA@r²SCAN dielectric matrix at one q-point with its ground state (16 atoms, 3 k-points, 2,198 empty bands, 100 eV screening cutoff): 94 s on 16 vCPUs (AMD EPYC).", "DD-RSH-CAM single point (16 atoms, 24 k-points): 82 s on 32 vCPUs (AMD EPYC).", "DD-RSH-CAM single point (16 atoms, 15 k-points): 2.0 min on 16 vCPUs (AMD EPYC).", "DD-RSH-CAM's screened stand-in single point with band energies (16 atoms, 24 k-points, bands at 2 k-points): 2.0 min on 32 vCPUs (AMD EPYC).", "DD-RSH-CAM's screened stand-in single point with band energies (16 atoms, 15 k-points, bands at 6 k-points): 5.0 min on 16 vCPUs (AMD EPYC).", "r²SCAN+SOC single point with band energies (16 atoms, 15 k-points, with a search for the band edges over many further k-points): 15 s on 16 vCPUs (AMD EPYC).", "DD-RSH-CAM+SOC single point (16 atoms, 15 k-points): 8.1 min on 32 vCPUs (AMD EPYC).", "DD-RSH-CAM's screened stand-in+SOC single point with band energies (16 atoms, 15 k-points, bands at 2 k-points): 31 min on 8 vCPUs (AMD EPYC).", "Together these used 13 vCPU-hours."]}}